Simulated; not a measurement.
{"formula": "TlCl", "space_group": "Pm-3m", "property": "refractive index and optical absorption", "method": {"name": "r²SCAN with spin–orbit coupling, by independent particles, with the shift that would give HSE06's gap without the coupling, and without excitons, local fields or phonons", "program": "dft", "known_error": "In our tests it missed 15 measured gaps of compounds of Tl, Pb or Bi by 0.4 eV on average, mostly too low, and eight refractive indices were 4% too high."}, "notes": ["Each transition is smeared by 0.1 eV, which limits how well an onset is placed.", "In our tests on five halides of Tl or Pb, HSE06's gap with the coupling was 0.4 to 1.0 eV narrower than the measured one.", "The remaining notes are on the crystal's structure and ground state.", "Without spin–orbit coupling, the gap in r²SCAN+rVV10 of a halide of Tl or Pb is typically about 10% too narrow.", "With spin–orbit coupling a gap in r²SCAN+rVV10 is usually too narrow, so it needn't be nearer the real one than the gap without."], "caution": "Some of these results are doubtful; see the notes after them.", "structure": {"cell": {"a": 3.794}, "sites": [["Tl", "1a", 0, 0, 0], ["Cl", "1b", 0.5, 0.5, 0.5]], "relaxed_in": "r²SCAN+rVV10", "starting_structure": "a measured one from the Crystallography Open Database"}, "values": {"refractive_index_at_long_wavelengths": 2.33, "electronic_permittivity": 5.41, "refractive_index_at_589_nm": 2.48, "abbe_number": null, "onset_of_direct_absorption_at_1_per_μm_eV": 2.55, "onset_above_band_gap_eV": 0.44, "onset_of_direct_absorption_at_10_per_μm_eV": 3.8, "direct_absorption_at_589_nm_per_μm": 0, "efficiency_of_an_ideal_solar_cell_0.5_μm_thick_by_direct_absorption_percent": 8.9}, "measured": ["The measured electronic permittivity is 4.76, at 293 K (quoted by Du and Singh, arXiv:1001.5458, 2010).", "The measured refractive index is 2.198, for light of 750 nm (quoted by Ballard et al., University of Michigan Report 2389-11-S, 1959).", "An index that is measured with visible or near-infrared light lies above its long-wavelength limit, and the more so the nearer the light is to the gap.", "Measured: electronic permittivity 4.76 (293 K).", "Measured: electronic permittivity 5.1 (CsCl type, infrared reflectivity oscillator fit).", "Measured: electronic permittivity 5.", "Measured: refractive index 2.247 (at 589 nm, 298 K).", "Measured: refractive index 2.198 (at 750 nm, 298 K).", "Measured: refractive index 2.223 (CsCl type, at 650 nm)."], "ground_state": {"method": "r²SCAN+rVV10", "program": "dft", "energy_above_hull_meV_per_atom": 0, "magnetic_order": "none"}, "notes_on_the_results": {"notes": ["Every transition is moved up by 0.31 eV, which without the coupling would make the least direct gap 2.73 eV, as in HSE06. The coupling narrows r²SCAN's least direct gap by 0.19 eV, to 2.23 eV, which the shift makes 2.54 eV. It narrows r²SCAN's band gap by 0.62 eV, and the same change turns the 2.73 eV in HSE06 into 2.11 eV.", "Up to 10 eV, the mean ε₂, smoothed by 0.1 eV, has peaks of 11 at 5.2 eV, 8.4 at 6.8 eV and 4.3 at 8.4 eV.", "The index rises by 0.1958 from 656 to 486 nm, for an Abbe number of 7.6, which doesn't count, since the crystal absorbs at or near those wavelengths.", "Sunlight (AM1.5G) offers 12.2 mA/cm² above the band gap of 2.11 eV, of which a film 500 nm thick on a mirror, with no reflection at its front, absorbs 5.4 by direct transitions. With only the radiative loss of a perfect absorber with that gap, a film's efficiency would be 8.9%. With so indirect a gap a real film also absorbs with a phonon's help, as silicon does, and could be far more efficient.", "Without the coupling, by the same functional and shift, absorption would reach 1 per μm at 2.74 eV, which is 0.01 eV above its band gap of 2.73 eV; the index at 589 nm would be 2.41; a film's efficiency would be 7.7%.", "HSE06's own gap with the coupling is 2.22 eV, where this spectrum takes 2.11."]}, "run_times": {"this_property": ["r²SCAN single point, 2 runs (2 atoms): 4 s (256 k-points) and 4 s (686 k-points) on 4 vCPUs (AMD EPYC).", "r²SCAN single point with band energies, 2 runs (2 atoms, 256 k-points): 4 s (bands at 16 k-points) and 5 s (bands at 74 k-points) on 4 vCPUs (AMD EPYC).", "HSE06 single point with band energies (2 atoms, 256 k-points, bands at 1 k-point): 6 s on 16 vCPUs (AMD EPYC).", "r²SCAN+SOC single point with band energies (2 atoms, 256 k-points, with a search for the band edges over many further k-points): 5 s on 4 vCPUs (AMD EPYC).", "r²SCAN+SOC single point with independent-particle optics (2 atoms, 250 k-points, 54,000-point k-mesh for the optics, 42 bands): 47 s on 16 vCPUs (AMD EPYC).", "r²SCAN single point with independent-particle optics, 2 runs (2 atoms, 21 bands): 9 s (500 k-points, k·p interpolation between the k-points) and 25 s (250 k-points, 54,000-point k-mesh for the optics) on 4 vCPUs (AMD EPYC).", "Together these used 18 vCPU-minutes."]}}